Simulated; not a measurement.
{"material": "amorphous Si₆₉N₁₆H₁₅ at 2.211 g/cm³", "family": "covalent amorphous films", "design": {"base": "Si", "second": "H", "second_percent": 15, "third": "N", "third_percent": 16, "fourth": null, "fourth_percent": 0, "packing": 92}, "nominal_atomic_percent": {"H": 15.0, "N": 16.0, "Si": 69.0}, "method": "One cell of this glass, which learned potentials quenched from the melt and DFT then relaxed. One cell's values scatter about the glass's. Springs hindered gas molecules from forming while it was hot, and where there is Si they also hinder any O from bonding to C or H. The density is an input. So fast a quench leaves far more dangling bonds than a real film has, and the composition may really crystallise or unmix. VASP then calculated the cells in r²SCAN+rVV10 at one k-point, without spin. A learned potential proposes how the ions follow a strain or a field, and directions in which it slides are pinned. That can leave one cell's modulus a fifth too high. The moduli are Voigt's averages, an upper bound. Neighbours are counted within 0.4 Å of the sum of their covalent radii but not across four-membered rings, and their means are over the atoms other than hydrogen. The mean bond length averages each kind of bond's median, and leaves out bonds to hydrogen. The formation energy is from the elements' crystals and molecules, with no correction. The electrons' responses are plain r²SCAN's. The spectrum is of independent electrons on a finer mesh, with the empty bands raised by HSE06's shift. The index is at 633 nm, from ε∞ in a finite field, with that spectrum's dispersion.", "check_against_measurements": {"summary": "Against measurements on deposited films, at their measured densities, this method's mean error, and its root-mean-square error in a change, were: Young's modulus 15% high and 31% (9 cases, and 4 with no value); index 31% high and 76% (10 cases, and 7 with no value); dielectric constant κ 4% low and 23% (13 cases, and 1 with no value). Over amorphous materials of all sorts, they were 1% high and 2% for 50 bond lengths, and 1% high and 13% for 53 coordination numbers. The index did no better than predicting no change. No formation energy or thermal conductivity was compared.", "properties": {"Young's modulus": {"bar": "missed, with an error in a change of 31%, against a bar of 22% and 143% for predicting no change", "least_change_taken_as_resolved": "37%"}, "dielectric constant κ": {"bar": "missed, with an error in a change of 23%, against a bar of 15% and 40% for predicting no change", "least_change_taken_as_resolved": "27%"}, "mean bond length": {"bar": "missed, with an error in a change of 2.7% among films, against a bar of 2% and 22% for predicting no change", "least_change_taken_as_resolved": "4%"}, "mean coordination number": {"bar": "missed, with an error in a change of 13% (15% among films), against a bar of 10% and 69% for predicting no change", "least_change_taken_as_resolved": "17%"}}, "failed": {"refractive index": "an error in a change of 76%, against a bar of 3.5% and 18% for predicting no change"}}, "atoms_in_the_cell": {"H": 17, "N": 17, "Si": 75}, "density_g_per_cm3": 2.211, "youngs_modulus_gpa": 93.567, "mean_coordination": 3.793, "mean_bond_length_angstrom": 2.172, "formation_energy_ev_per_atom": -0.077, "pressure_gpa": 0.094, "bulk_modulus_gpa": 60.33, "shear_modulus_gpa": 37.683, "hse06_gap_between_levels_at_gamma_ev": 0.569, "failures": ["It gave no response to a field. Its ε∞ was very uneven or far too large, as a level in the gap can make it, and is left out."], "structure_from_the_learned_potential": {"cubic_cell_side_angstrom": 12.105, "positions_angstrom": {"H": [[3.364, 11.696, 11.088], [1.52, 7.672, 6.812], [10.93, 11.917, 6.55], [1.149, 5.776, 3.891], [4.674, 0.486, 9.397], [11.826, 9.089, 5.521], [9.632, 10.052, 7.457], [5.791, 10.875, 11.232], [3.468, 10.805, 7.962], [1.953, 1.165, 6.844], [1.896, 1.783, 9.03], [4.385, 8.838, 0.444], [3.447, 9.357, 5.909], [0.576, 11.747, 5.052], [6.45, 1.016, 5.049], [1.671, 8.883, 4.522], [0.672, 10.924, 8.827]], "N": [[2.757, 11.817, 1.554], [8.476, 11.6, 5.562], [6.473, 0.25, 7.509], [4.379, 2.139, 7.41], [0.025, 11.419, 1.932], [1.376, 1.419, 3.274], [3.099, 11.476, 4.376], [9.992, 9.755, 3.777], [2.118, 1.531, 5.913], [7.376, 10.481, 3.223], [11.167, 7.184, 3.747], [9.168, 0.919, 8.148], [9.521, 7.971, 5.801], [5.035, 10.53, 2.519], [3.721, 11.507, 7.26], [5.645, 10.682, 5.379], [9.437, 0.135, 2.817]], "Si": [[5.9, 9.853, 3.884], [3.236, 4.276, 2.633], [10.211, 1.652, 9.41], [11.629, 3.504, 8.72], [9.641, 0.526, 6.468], [11.606, 3.911, 4.885], [3.249, 4.3, 10.229], [4.123, 3.973, 0.371], [0.312, 5.852, 0.774], [6.144, 5.14, 8.522], [8.963, 5.056, 10.869], [1.743, 0.451, 4.663], [10.325, 5.636, 3.993], [10.711, 8.535, 4.733], [2.882, 4.613, 6.536], [4.803, 0.556, 7.937], [9.603, 2.525, 5.167], [9.91, 2.879, 1.19], [10.59, 8.962, 10.521], [10.174, 9.329, 2.079], [6.903, 6.282, 4.084], [6.622, 8.079, 10.075], [7.107, 11.349, 11.77], [3.926, 7.425, 0.466], [6.09, 4.358, 5.11], [8.703, 7.97, 0.964], [7.042, 1.465, 10.75], [3.942, 10.732, 5.747], [8.364, 5.31, 7.511], [8.738, 6.46, 5.486], [4.322, 3.696, 8.215], [1.237, 0.499, 1.825], [6.825, 5.84, 10.608], [7.496, 1.458, 8.251], [9.471, 8.581, 7.402], [3.545, 2.508, 5.895], [2.031, 8.713, 3.081], [10.166, 5.333, 8.972], [9.305, 4.954, 1.996], [6.464, 11.457, 2.041], [4.244, 8.425, 9.328], [0.573, 4.625, 6.883], [4.524, 6.084, 5.806], [5.247, 7.158, 7.673], [11.004, 7.494, 8.772], [0.962, 6.773, 7.869], [1.014, 1.739, 11.927], [0.104, 3.498, 1.148], [2.696, 6.527, 9.518], [8.88, 1.785, 2.95], [8.28, 9.334, 11.228], [3.303, 0.56, 0.114], [7.463, 7.632, 7.983], [12.095, 10.694, 10.136], [6.773, 11.915, 5.863], [1.093, 3.156, 3.223], [0.621, 9.066, 11.628], [7.717, 3.303, 6.518], [5.297, 1.948, 0.26], [1.422, 2.896, 9.92], [5.567, 5.768, 0.405], [3.397, 10.823, 2.78], [0.562, 6.782, 2.961], [0.318, 9.687, 1.72], [6.387, 1.694, 2.424], [4.806, 2.882, 3.857], [11.211, 0.401, 11.254], [10.429, 11.595, 1.487], [3.524, 6.799, 2.629], [8.852, 11.018, 3.936], [10.174, 6.285, 0.313], [8.956, 2.746, 11.14], [5.044, 7.62, 4.131], [7.36, 6.212, 1.858], [1.827, 7.09, 11.564]]}}, "structure_relaxed_by_dft": {"cubic_cell_side_angstrom": 12.105, "positions_angstrom": {"H": [[3.506, 11.558, 11.122], [1.512, 7.688, 6.809], [10.939, 11.836, 6.562], [1.209, 5.869, 3.907], [4.707, 0.537, 9.429], [11.83, 9.087, 5.523], [9.478, 9.997, 7.562], [5.771, 10.868, 11.229], [3.396, 10.871, 7.976], [1.86, 1.252, 6.866], [1.929, 1.814, 8.935], [4.37, 8.844, 0.441], [3.463, 9.349, 5.925], [0.535, 11.751, 5.052], [6.463, 1.042, 5.049], [1.704, 8.83, 4.519], [0.657, 11.042, 8.853]], "N": [[2.777, 11.837, 1.556], [8.479, 11.599, 5.551], [6.479, 0.256, 7.502], [4.42, 2.164, 7.391], [0.043, 11.422, 1.964], [1.401, 1.427, 3.284], [3.081, 11.465, 4.387], [9.983, 9.726, 3.764], [2.117, 1.523, 5.921], [7.366, 10.453, 3.232], [11.154, 7.164, 3.761], [9.189, 0.921, 8.131], [9.513, 7.957, 5.802], [5.032, 10.508, 2.541], [3.753, 11.522, 7.272], [5.645, 10.694, 5.376], [9.412, 0.108, 2.792]], "Si": [[5.894, 9.821, 3.901], [3.215, 4.292, 2.622], [10.243, 1.649, 9.402], [11.647, 3.517, 8.751], [9.671, 0.493, 6.459], [11.595, 3.903, 4.874], [3.268, 4.316, 10.202], [4.126, 3.955, 0.352], [0.314, 5.841, 0.797], [6.19, 5.225, 8.507], [8.969, 5.066, 10.88], [1.722, 0.443, 4.676], [10.292, 5.613, 3.987], [10.709, 8.527, 4.737], [2.879, 4.602, 6.508], [4.818, 0.577, 7.957], [9.619, 2.481, 5.135], [9.902, 2.878, 1.193], [10.608, 8.99, 10.538], [10.183, 9.327, 2.055], [6.893, 6.288, 4.075], [6.585, 8.133, 10.078], [7.091, 11.34, 11.767], [3.921, 7.422, 0.469], [6.099, 4.346, 5.098], [8.693, 7.969, 0.955], [7.046, 1.473, 10.764], [3.94, 10.738, 5.761], [8.42, 5.265, 7.476], [8.714, 6.454, 5.473], [4.362, 3.739, 8.176], [1.246, 0.525, 1.813], [6.843, 5.889, 10.611], [7.516, 1.46, 8.24], [9.449, 8.516, 7.423], [3.547, 2.494, 5.877], [2.067, 8.725, 3.073], [10.185, 5.336, 8.982], [9.267, 4.948, 1.983], [6.453, 11.432, 2.045], [4.191, 8.48, 9.325], [0.564, 4.604, 6.892], [4.534, 6.059, 5.837], [5.185, 7.211, 7.676], [11.012, 7.502, 8.792], [0.952, 6.776, 7.859], [1.034, 1.733, 11.915], [0.084, 3.479, 1.128], [2.681, 6.545, 9.531], [8.853, 1.758, 2.921], [8.28, 9.339, 11.218], [3.354, 0.502, 0.075], [7.392, 7.633, 7.988], [12.099, 10.711, 10.152], [6.776, 11.922, 5.85], [1.08, 3.154, 3.208], [0.628, 9.069, 11.645], [7.748, 3.278, 6.482], [5.299, 1.93, 0.265], [1.467, 2.865, 9.914], [5.561, 5.772, 0.385], [3.387, 10.821, 2.778], [0.548, 6.812, 2.951], [0.323, 9.687, 1.739], [6.369, 1.673, 2.424], [4.791, 2.879, 3.844], [11.232, 0.447, 11.268], [10.449, 11.601, 1.474], [3.549, 6.79, 2.642], [8.847, 10.991, 3.925], [10.181, 6.287, 0.334], [8.963, 2.745, 11.138], [5.04, 7.613, 4.178], [7.338, 6.231, 1.848], [1.816, 7.071, 11.58]]}}, "run_times": ["melt and quenches on learned NEPs in LAMMPS, and an anneal on PET-MAD-S 1.6, 6 runs (109 to 110 atoms): 3,709 to 5,559 s each on 4 vCPUs (AMD EPYC).", "r²SCAN+rVV10 relaxation in VASP, 6 runs (109 to 110 atoms): 346 to 2,165 s each on 16 vCPUs (AMD EPYC, Intel Xeon).", "r²SCAN response to a field in VASP, 3 runs (109 to 110 atoms): 941 to 2,934 s each on 16 vCPUs (AMD EPYC, Intel Xeon).", "r²SCAN+rVV10 force constants in VASP, 3 runs (109 to 110 atoms): 469 to 869 s each on 16 vCPUs (AMD EPYC, Intel Xeon).", "r²SCAN+rVV10 elastic constants in VASP, 6 runs (109 to 110 atoms): 1,008 to 1,402 s each on 16 vCPUs (AMD EPYC).", "HSE06 levels in VASP, 4 runs (109 to 110 atoms): 116 to 123 s each on 16 vCPUs (AMD EPYC, Intel Xeon).", "r²SCAN optical spectrum in VASP, 4 runs (109 to 110 atoms): 347 to 648 s each on 16 vCPUs (AMD EPYC, Intel Xeon).", "r²SCAN response to a field in VASP, with no result: 108 s on 16 vCPUs (AMD EPYC)."]}